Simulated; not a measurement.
{"formula": "HgBeTe2", "space_group": "I-42d", "property": "point defect", "of": {"defect": "La on Hg's site"}, "method": {"name": "HSE06 supercell at one k-point, with the atoms held where r²SCAN+rVV10 left them after a search in PBEsol, and corrected for its size", "program": "VASP 6.6.1, with our DFT code for the band gap and the permittivities, and pydefect 0.10.1 for the correction", "known_error": "Twenty donors' levels were 0.13 eV from measured ones on average, but the eight deeper than 0.1 eV were 0.3 off and the worst 1.2."}, "notes": ["Charges from +1 to −1 were calculated, in a supercell of 48 atoms whose images lie 11.3 Å apart. There, at one mean-value k-point, away from Γ, VASP relaxed 14 defect structures with PBEsol, and then, with r²SCAN+rVV10, the best at each charge that the defect held. A relaxation stops, often at its first step in the second functional, once it is predicted to gain under 4 meV more in the first or 8 meV in the second, and that gain is counted. One that runs out of steps may have up to 50 meV left. The size correction (after Kumagai and Oba) uses a static permittivity of 14.5 to 15.0 by axis.", "Where La has a partly filled d or f shell, its levels are less sure, since its structures and spins come from semilocal functionals, and a hybrid too can misplace such a shell.", "The remaining notes are on the crystal's structure and ground state.", "The gap in r²SCAN+rVV10 is typically 20 to 30% too narrow, by our tests.", "With spin–orbit coupling a gap in r²SCAN+rVV10 is usually too narrow, so it needn't be nearer the real one than the gap without."], "caution": "Some of these results are doubtful; see the notes after them.", "structure": {"cell": {"a": 6.127, "c": 11.804}, "sites": [["Hg", "4a", 0, 0, 0], ["Be", "4b", 0, 0, 0.5], ["Te", "8d", 0.3021, 0.25, 0.125]], "relaxed_in": "r²SCAN+rVV10", "starting_structure": "a calculated one from the Alexandria database"}, "values": {"host_band_gap_eV": 1.91, "stable_charges": null, "transition_levels": [{"charges": "+1/-1", "above_valence_band_eV": null, "below_conduction_band_eV": null}]}, "ground_state": {"method": "r²SCAN+rVV10", "program": "our DFT code", "energy_above_hull_meV_per_atom": 13, "magnetic_order": "none"}, "notes_on_the_results": {"notes": ["VASP then ran HSE06 on two of the defect's structures and on the perfect cell, with the atoms held. Those are the states that were stable in r²SCAN or might become so, with any other spin that lay lowest in PBEsol but that neither of the two could hold, and the hybrid hasn't tested any other charge. The valence-band top is the perfect cell's highest level, moved by r²SCAN's step from its k-point to the true top, and the gap of 1.9 eV is HSE06's by our DFT code. These values leave out spin–orbit coupling, which narrows the ground state's gap by 0.27 eV.", "As the Fermi level rises through the gap, the defect's charge seems to go from +1 to −1. (+1/−1) isn't settled: at a charge of 0, the search for a trapped electron found only one that has at most a quarter of its orbital on any one atom, and whose depth this method can't give. Such a carrier can still be a small polaron that one atom shares with its neighbours. By r²SCAN or r²SCAN+rVV10, with the self-interaction taken out, most that we examined had over two thirds of their orbital on seven atoms. Whatever that state's energy, the charges +1 and −1 cross 1.36 eV above the valence-band top and 0.55 eV below the conduction-band bottom, so the donor level is at least that deep. The charge of −1 may not be stable at all, since the state at a charge of 0 may lie lower.", "Counting from the valence-band top, the study from r²SCAN+rVV10's energies, in the same gap, has (+1/−1) unsettled at 1.28 eV.", "At a charge of +1, it has 5 Te at 3.03 to 3.54 Å, 2 Be at 3.28 to 3.44 Å and 1 Hg at 3.39 Å, where Hg had 4 Te at 2.82 Å (of which 1 Te is now 3.74 Å away), and lies 1.4 Å off the site. At a charge of −1, it has 1 Hg at 2.94 Å, 6 Te at 3.05 to 3.50 Å and 2 Be at 3.29 to 3.34 Å, where Hg had 4 Te at 2.82 Å (of which 1 Te is now 4.73 Å away), and lies 2.2 Å off the site, and one Hg atom has moved 0.7 Å off its site.", "At a charge of −1 it has moved so far that it is really an interstitial beside a vacancy. This La has its usual valence at a charge of +1, so at −1 the last electrons may be trapped on the host's atoms beside it. Only the nearest neighbours are listed, so longer bonds may be left out."]}, "run_times": {"this_property": ["Our DFT code, r²SCAN single point, 2 runs (8 atoms): 9 s (75 k-points) and 15 s (200 k-points) on 4 vCPUs (AMD EPYC).", "Our DFT code, r²SCAN single point with band energies, 3 runs (8 atoms): from 8 s (5×5×5 k-mesh, bands at 4 k-points) to 14 s (75 k-points, bands at 19 k-points) on 4 vCPUs (AMD EPYC), summing to 36 s.", "Our DFT code, HSE06 single point with band energies (8 atoms, 75 k-points, bands at 3 k-points): 49 s on 16 vCPUs (AMD EPYC).", "Our DFT code, r²SCAN DFPT Γ-point phonons, permittivity and Born charges with their ground state (8 atoms, 5×5×5 k-mesh, 7×7×7 k-mesh for the density and further k-points of its own for the field's response): 84 s on 16 vCPUs (AMD EPYC).", "pydefect, finite-size charge corrections, 19 runs: 2 to 3 s each on 4 vCPUs, summing to 40 s.", "Its runs, timed or not, include those on the perfect crystal, and the semilocal search for the defect's structures."]}}